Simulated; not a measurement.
{"formula": "Na2PtH6", "space_group": "Fm-3m", "property": "point defect", "of": {"defect": "H vacancy"}, "method": {"name": "HSE06 supercell at one k-point, with the atoms held where r²SCAN left them after a search in PBEsol, and corrected for its size", "program": "VASP 6.6.1, with our DFT code for the band gap and the permittivities, and pydefect 0.10.1 for the correction", "known_error": "Seven anion vacancies' levels were 0.5 eV from measured ones on average."}, "notes": ["Charges from +1 to −1 were calculated, in a supercell of 72 atoms whose images lie 10.3 Å apart. There, at one mean-value k-point, away from Γ, VASP relaxed seven defect structures with PBEsol, and then, with r²SCAN, the best at each charge that the defect held. A relaxation stops, often at its first step in the second functional, once it is predicted to gain under 4 meV more in the first or 8 meV in the second, and that gain is counted. One that runs out of steps may have up to 50 meV left. The size correction (after Kumagai and Oba) uses a static permittivity of 6.6.", "Only the nearest neighbours are listed, so longer bonds may be left out.", "In such a compound of Pt, HSE06's gap may be too wide as well as too narrow, and the levels' depths err with it.", "The remaining notes are on the crystal's structure and ground state.", "The gap in r²SCAN is typically 20 to 30% too narrow, by our tests.", "With spin–orbit coupling a gap in r²SCAN is usually too narrow, so it needn't be nearer the real one than the gap without."], "structure": {"cell": {"a": 7.266}, "sites": [["Na", "8c", 0.25, 0.25, 0.25], ["Pt", "4a", 0, 0, 0], ["H", "24e", 0.2251, 0, 0]], "relaxed_in": "r²SCAN", "starting_structure": "a calculated one from the Materials Project"}, "values": {"host_band_gap_eV": 4.61, "stable_charges": [1, 0, -1], "transition_levels": [{"charges": "+1/0", "above_valence_band_eV": 2.49, "below_conduction_band_eV": 2.11}, {"charges": "0/-1", "above_valence_band_eV": 3.84, "below_conduction_band_eV": 0.77}]}, "ground_state": {"method": "r²SCAN", "program": "our DFT code", "energy_above_hull_meV_per_atom": 0, "magnetic_order": "none"}, "notes_on_the_results": {"notes": ["VASP then ran HSE06 on three of the defect's structures and on the perfect cell, with the atoms held. Those are the states that were stable in r²SCAN or might become so, and the hybrid hasn't tested any other charge. The valence-band top is the perfect cell's highest level, moved by r²SCAN's step from its k-point to the true top, and the gap of 4.6 eV is HSE06's by our DFT code. These values leave out spin–orbit coupling, which narrows the ground state's gap by 0.15 eV.", "As the Fermi level rises through the gap, the defect's charge goes from +1 to 0, then −1. (+1/0) lies 2.49 eV above the valence-band top and 2.11 eV below the conduction-band bottom. (0/−1) lies 3.84 eV above the valence-band top and 0.77 eV below the conduction-band bottom.", "Counting from the valence-band top, the study from r²SCAN's energies, in the same gap, has (+1/0) at 2.33 eV; (0/−1) at 3.86 eV.", "At a charge of +1, one H atom nearby moves 1.1 Å, to lie between two empty sites, and then has 1 Pt at 1.59 Å, while 2 other H atoms move 0.8 to 0.9 Å. At a charge of 0, with one unpaired electron and 68% of the atoms' spin on one Pt, its nearest Pt (at first 1.64 Å away) moves by under 0.05 Å on average. At a charge of −1, one H atom nearby moves 2.3 Å, into the empty site (so that the vacancy is then on that atom's site), and then has 1 Pt at 1.64 Å."]}, "run_times": {"this_property": ["Our DFT code, r²SCAN single point (9 atoms, 5×5×5 k-mesh): 3 s on 4 vCPUs (Intel Xeon 6975P-C).", "Our DFT code, HSE06 single point with band energies (9 atoms, 4×4×4 k-mesh, bands at 1 k-point): 6 s on 16 vCPUs (Intel Xeon).", "Our DFT code, r²SCAN single point with band energies (9 atoms, 6×6×6 k-mesh, bands at 4 k-points): 5 s on 4 vCPUs (Intel Xeon).", "Our DFT code, r²SCAN DFPT Γ-point phonons, permittivity and Born charges with their ground state (9 atoms, 5×5×5 k-mesh, further k-points of its own for the field's response): 14 s on 4 vCPUs (Intel Xeon).", "pydefect, finite-size charge corrections, 8 runs: 2 to 3 s each on 4 vCPUs, summing to 19 s.", "Its runs, timed or not, include those on the perfect crystal, and the semilocal search for the defect's structures."]}}